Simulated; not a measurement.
{"formula": "Ba2AlTaO6", "space_group": "Fm-3m", "property": "refractive index and optical absorption", "method": {"name": "r²SCAN by independent particles, moved to HSE06's gap, without excitons, local fields, phonons or spin–orbit coupling", "program": "dft", "known_error": "In our tests on 54 crystals with direct gaps over 1.2 eV, it missed the refractive index measured below the gap by 3% on average, while Abbe numbers were about a quarter too high, and absorption near the edge was often only half the measured."}, "notes": ["The onsets share the error of HSE06's gap. In our tests on 35 oxides of early transition metals to which it gave over 4 eV, HSE06's gap was always wider than the measured one, mostly an edge of absorption, by 1.0 eV on average.", "The remaining notes are on the crystal's structure and ground state.", "In a wide-gap oxide of Ti, V, Nb, Ta, Mo or W, the gap in r²SCAN is typically 0 to 15% below the measured edge of absorption, by our tests.", "With spin–orbit coupling a gap in r²SCAN is usually too narrow, so it needn't be nearer the real one than the gap without."], "caution": "Some of these results are doubtful; see the notes after them.", "structure": {"cell": {"a": 7.974}, "sites": [["Ba", "8c", 0.25, 0.25, 0.25], ["Al", "4a", 0, 0, 0], ["Ta", "4b", 0.5, 0.5, 0.5], ["O", "24e", 0.2479, 0, 0]], "relaxed_in": "r²SCAN", "starting_structure": "a calculated one from the Alexandria database"}, "values": {"refractive_index_at_long_wavelengths": 2.05, "electronic_permittivity": 4.19, "refractive_index_at_589_nm": 2.09, "abbe_number": 39, "onset_of_direct_absorption_at_1_per_μm_eV": 5.38, "onset_above_band_gap_eV": 0.2, "onset_of_direct_absorption_at_10_per_μm_eV": 5.69, "direct_absorption_at_589_nm_per_μm": 0, "efficiency_of_an_ideal_solar_cell_0.5_μm_thick_by_direct_absorption_percent": 0.0}, "ground_state": {"method": "r²SCAN", "program": "dft", "energy_above_hull_meV_per_atom": 0, "magnetic_order": "none"}, "notes_on_the_results": {"notes": ["Every transition is moved up by 1.04 eV, which makes the least direct gap 5.18 eV, as in HSE06. That is also its band gap.", "The transition across r²SCAN's least direct gap, at Γ, is forbidden or nearly so: its Kane energy 2|p|²/m is under 0.01 eV. The first transition at that point whose mean Kane energy is 1 eV or more lies 0.22 eV higher.", "Up to 12 eV, the mean ε₂, smoothed, has peaks of 8.2 at 6.6 eV and 6.3 at 11.5 eV.", "Spin–orbit coupling, which is left out, narrows the least direct gap by 0.10 eV, and may move the onsets by as much."]}, "run_times": {"this_property": ["HSE06 single point (10 atoms, 4×4×4 k-mesh): 15 s on 16 vCPUs (AMD EPYC).", "r²SCAN single point with independent-particle optics, 2 runs (10 atoms, 5×5×5 k-mesh): 9 s (1 k-point for the optics, 33 empty bands) and 2.1 min (44 empty bands) on 4 vCPUs (AMD EPYC).", "Together these used 13 vCPU-minutes."]}}